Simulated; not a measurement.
{"material": "amorphous Si₆₁B₂₀Ge₁₉ oxide", "family": "silicate glasses and oxynitrides", "design": {"base": "Si", "second": "Ge", "second_percent": 19, "third": "B", "third_percent": 20, "fourth": null, "fourth_percent": 0, "nitrogen": 0}, "nominal_atomic_percent": {"B": 6.9, "Ge": 6.55, "O": 65.52, "Si": 21.03}, "method": "One cell of this glass, which learned potentials quenched from the melt and DFT then relaxed. One cell's values scatter about the glass's. Springs kept the hot anions from pairing. So fast a quench leaves more disorder than a real glass has, and the composition may really crystallise or unmix. VASP then calculated the cells in r²SCAN+rVV10 at one k-point, without spin. A cell counts as relaxed if no force is over 0.15 eV/Å. A learned potential proposes how the ions follow a strain or a field, and directions in which it slides are pinned. That can leave one cell's modulus a fifth too high. The moduli are Voigt's averages, an upper bound. Neighbours are counted within 1.32 times the cation's usual distance to its three nearest anions, and their means are over the cations. The mean bond length averages each kind of bond's median. The formation energy is from the elements' crystals and molecules, whose runs had their own cutoff and k-meshes, with no correction. The electrons' responses are plain r²SCAN's. The spectrum is of independent electrons on a finer mesh, with the empty bands raised by HSE06's shift. Tauc's line is fitted where α is 30,000 to 100,000 per cm, and no gap is given where it ends well below the cells' lowest transitions. The index is at 633 nm, from ε∞ in a finite field, with that spectrum's dispersion.", "check_against_measurements": {"summary": "Against measurements on dense films and bulk glasses of oxides and oxynitrides, this method's mean error, and its root-mean-square error in a change, were: density 1% low and 5% (45 cases); Young's modulus 18% low and 21% (29 cases); index 1% high and 3% (34 cases); dielectric constant κ 3% low and 37% (76 cases); Tauc gap 13% low and 23% (31 cases, and 1 with no value). Over amorphous materials of all sorts, they were 1% high and 2% for 50 bond lengths, and 1% high and 13% for 53 coordination numbers. No formation energy or thermal conductivity was compared.", "properties": {"density": {"bar": "met", "least_change_taken_as_resolved": "12%"}, "Young's modulus": {"bar": "missed, with an error in a change of 21% (23% among films), against a bar of 11% and 64% for predicting no change", "least_change_taken_as_resolved": "26%"}, "refractive index": {"bar": "missed, with an error in a change of 4.1% among films, against a bar of 3.5% and 19% for predicting no change", "least_change_taken_as_resolved": "7%"}, "dielectric constant κ": {"bar": "missed, with an error in a change of 37% (45% among films), against a bar of 15% and 90% for predicting no change", "least_change_taken_as_resolved": "57%"}, "Tauc gap": {"bar": "missed, with an error in a change of 23%, against a bar of 9% and 39% for predicting no change", "least_change_taken_as_resolved": "26%"}, "mean bond length": {"bar": "missed, with an error in a change of 2.7% among films, against a bar of 2% and 22% for predicting no change", "least_change_taken_as_resolved": "4%"}, "mean coordination number": {"bar": "missed, with an error in a change of 13% (15% among films), against a bar of 10% and 69% for predicting no change", "least_change_taken_as_resolved": "17%"}}}, "atoms_in_the_cell": {"B": 6, "Ge": 7, "O": 65, "Si": 21}, "density_g_per_cm3": 2.586, "youngs_modulus_gpa": 59.053, "mean_coordination": 3.824, "mean_bond_length_angstrom": 1.613, "formation_energy_ev_per_atom": -2.646, "static_dielectric_constant": 4.209, "refractive_index": 1.512, "tauc_gap_ev": 5.992, "bulk_modulus_gpa": 30.111, "shear_modulus_gpa": 25.169, "electronic_dielectric_constant": 2.26, "hse06_gap_between_levels_at_gamma_ev": 6.223, "failures": [], "structure_from_the_learned_potential": {"cubic_cell_side_angstrom": 11.269, "positions_angstrom": {"B": [[4.882, 7.68, 4.768], [5.326, 0.867, 0.63], [7.757, 0.977, 11.107], [5.607, 11.133, 8.371], [9.021, 4.303, 11.142], [10.345, 3.458, 1.769]], "Ge": [[4.918, 9.815, 10.55], [2.633, 3.746, 9.343], [5.904, 4.878, 7.588], [0.059, 2.983, 4.608], [4.16, 4.967, 3.611], [3.7, 5.592, 0.477], [5.274, 2.137, 3.063]], "O": [[11.103, 11.146, 1.638], [3.985, 1.566, 4.04], [8.29, 0.754, 5.439], [2.541, 3.841, 7.597], [9.343, 6.765, 1.918], [8.98, 0.599, 0.316], [4.315, 11.04, 7.943], [10.933, 8.654, 2.914], [10.519, 1.929, 5.734], [6.854, 7.362, 2.132], [9.187, 4.001, 1.214], [4.421, 0.047, 0.037], [1.411, 8.828, 4.863], [5.346, 6.109, 0.504], [2.929, 2.05, 9.573], [8.485, 7.904, 4.086], [9.013, 6.846, 8.737], [0.291, 1.778, 9.76], [7.094, 9.999, 4.694], [3.299, 4.893, 2.056], [1.828, 11.009, 8.952], [9.833, 3.772, 10.183], [2.588, 9.238, 7.144], [6.621, 1.137, 3.465], [4.058, 8.753, 4.991], [0.135, 7.583, 0.579], [6.123, 10.312, 9.358], [6.174, 3.358, 8.42], [6.144, 7.674, 5.314], [0.064, 3.023, 0.92], [2.216, 0.036, 2.726], [8.555, 5.711, 6.322], [3.811, 4.609, 10.293], [8.793, 11.12, 2.927], [7.289, 7.546, 10.69], [1.833, 0.703, 0.218], [8.053, 5.153, 10.718], [6.405, 0.82, 7.837], [10.746, 6.859, 6.782], [1.871, 9.494, 0.832], [4.342, 5.594, 7.303], [4.884, 1.922, 1.372], [2.662, 6.955, 0.116], [5.34, 8.786, 0.591], [1.931, 6.161, 6.434], [3.588, 9.164, 9.625], [1.125, 4.235, 10.082], [3.295, 4.406, 5.042], [0.172, 4.389, 5.647], [7.803, 5.434, 3.747], [6.317, 4.63, 5.903], [7.641, 1.768, 9.995], [1.493, 2.093, 4.252], [8.453, 3.354, 5.12], [5.496, 3.843, 3.366], [8.508, 2.33, 7.552], [6.666, 0.58, 0.55], [4.484, 6.643, 3.965], [2.631, 11.064, 5.275], [9.322, 9.321, 1.027], [1.969, 7.55, 2.555], [6.589, 6.073, 8.623], [10.471, 3.399, 3.129], [8.383, 8.328, 6.599], [0.321, 6.531, 4.307]], "Si": [[8.11, 6.807, 2.968], [1.418, 10.961, 1.374], [1.691, 7.893, 0.986], [3.057, 10.104, 8.406], [6.233, 7.437, 0.653], [1.728, 1.02, 9.925], [7.193, 2.081, 8.469], [9.519, 10.878, 1.5], [2.713, 9.472, 5.548], [7.774, 6.372, 9.679], [9.168, 6.978, 7.119], [0.866, 7.906, 3.686], [7.52, 8.534, 5.22], [2.538, 0.877, 4.071], [0.004, 3.16, 10.554], [7.694, 0.118, 4.094], [0.439, 5.977, 5.817], [10.216, 8.08, 1.565], [8.939, 2.095, 6.01], [7.783, 4.803, 5.234], [3.04, 4.987, 6.552]]}}, "structure_relaxed_by_dft": {"cubic_cell_side_angstrom": 11.225, "positions_angstrom": {"B": [[4.874, 7.656, 4.727], [5.288, 0.842, 0.623], [7.719, 1.0, 11.095], [5.59, 11.056, 8.353], [8.962, 4.273, 11.101], [10.283, 3.432, 1.778]], "Ge": [[4.88, 9.737, 10.511], [2.654, 3.73, 9.291], [5.864, 4.893, 7.556], [0.048, 2.972, 4.612], [4.142, 4.955, 3.576], [3.695, 5.546, 0.462], [5.272, 2.147, 3.04]], "O": [[11.09, 11.093, 1.63], [3.99, 1.599, 4.042], [8.248, 0.736, 5.441], [2.508, 3.842, 7.549], [9.308, 6.737, 1.873], [8.955, 0.646, 0.343], [4.304, 10.944, 7.9], [10.89, 8.614, 2.859], [10.484, 1.913, 5.752], [6.84, 7.377, 2.175], [9.113, 3.956, 1.217], [4.382, 0.026, 0.021], [1.428, 8.788, 4.784], [5.344, 6.053, 0.589], [2.949, 2.028, 9.49], [8.507, 7.853, 4.105], [8.972, 6.815, 8.738], [0.305, 1.792, 9.703], [7.069, 9.942, 4.641], [3.255, 4.84, 2.032], [1.82, 10.949, 8.902], [9.81, 3.785, 10.145], [2.555, 9.164, 7.095], [6.616, 1.139, 3.435], [4.068, 8.737, 4.966], [0.139, 7.582, 0.506], [6.105, 10.213, 9.329], [6.142, 3.378, 8.395], [6.134, 7.619, 5.281], [0.057, 3.01, 0.932], [2.251, 0.051, 2.71], [8.489, 5.685, 6.336], [3.859, 4.58, 10.226], [8.798, 11.083, 2.932], [7.251, 7.523, 10.691], [1.842, 0.72, 0.2], [7.979, 5.106, 10.669], [6.37, 0.824, 7.861], [10.685, 6.857, 6.755], [1.912, 9.459, 0.821], [4.303, 5.612, 7.273], [4.85, 1.906, 1.36], [2.677, 6.916, 0.061], [5.274, 8.733, 0.627], [1.913, 6.173, 6.387], [3.555, 9.076, 9.58], [1.171, 4.226, 10.08], [3.27, 4.407, 5.007], [0.147, 4.378, 5.656], [7.799, 5.403, 3.735], [6.258, 4.619, 5.866], [7.58, 1.828, 10.013], [1.487, 2.095, 4.238], [8.411, 3.33, 5.129], [5.503, 3.857, 3.32], [8.474, 2.318, 7.563], [6.629, 0.541, 0.548], [4.462, 6.635, 3.908], [2.63, 11.029, 5.26], [9.274, 9.306, 0.989], [1.948, 7.468, 2.495], [6.527, 6.098, 8.6], [10.401, 3.373, 3.14], [8.328, 8.309, 6.607], [0.294, 6.494, 4.273]], "Si": [[8.109, 6.78, 2.966], [1.452, 10.927, 1.36], [1.701, 7.857, 0.929], [3.034, 10.022, 8.358], [6.2, 7.407, 0.703], [1.735, 1.016, 9.859], [7.15, 2.098, 8.475], [9.504, 10.85, 1.494], [2.708, 9.433, 5.507], [7.718, 6.354, 9.666], [9.113, 6.959, 7.122], [0.859, 7.853, 3.631], [7.502, 8.494, 5.204], [2.547, 0.893, 4.062], [0.023, 3.164, 10.522], [7.676, 0.115, 4.077], [0.416, 5.969, 5.794], [10.173, 8.056, 1.503], [8.901, 2.073, 6.022], [7.74, 4.78, 5.223], [3.014, 4.993, 6.513]]}}, "run_times": ["melt and quench on the learned potential PET-MAD-S 1.6 (with VASP's single points, to correct its pressure), 6 runs (99 to 101 atoms): 4,199 to 6,464 s each on 4 vCPUs (AMD EPYC, Intel Xeon).", "r²SCAN+rVV10 relaxation in VASP, 6 runs (99 to 101 atoms): 547 to 1,385 s each on 16 vCPUs (AMD EPYC, Intel Xeon).", "r²SCAN response to a field in VASP, 4 runs (99 to 101 atoms): 938 to 2,203 s each on 16 vCPUs (AMD EPYC, Intel Xeon).", "r²SCAN response to a field in VASP (again, by damped steps, as the Born charges had missed their sum rule), 3 runs (99 to 101 atoms): 1,450 to 3,443 s each on 16 vCPUs (AMD EPYC, Intel Xeon).", "r²SCAN+rVV10 force constants in VASP, 4 runs (99 to 101 atoms): 1,086 to 1,916 s each on 16 vCPUs (AMD EPYC).", "r²SCAN+rVV10 elastic constants in VASP, 6 runs (99 to 101 atoms): 1,803 to 2,702 s each on 16 vCPUs (AMD EPYC).", "HSE06 levels in VASP, 4 runs (99 to 101 atoms): 150 to 242 s each on 16 vCPUs (AMD EPYC, Intel Xeon).", "r²SCAN optical spectrum in VASP, 4 runs (99 to 101 atoms): 560 to 832 s each on 16 vCPUs (AMD EPYC)."]}